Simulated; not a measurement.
{"formula": "BaSrLa4O8", "space_group": "Pmc2_1", "property": "orbital make-up of the electronic states", "method": {"name": "r²SCAN, with Löwdin's projections of the states", "program": "our DFT code", "known_error": "In our tests on 61 crystals, our DFT code and VASP agreed within 0.05 eV on a centre and 1 point on a share nine times in ten, but another choice of orbitals often changes a share by 10 to 60% of itself, and typically moves a centre by 0.1 eV, or by 0.3 for an early metal's d and 0.7 for a metal's p."}, "notes": ["Our DFT code projects the states on free atoms' orbitals, made orthogonal by Löwdin's method, and our own script averages over energy, so counts and shares are approximate.", "A shell's centre is the mean energy of the middle 80% of its filled states, over all its element's atoms, and its marks are the means around their 10% and 90% points. Its count includes its share of the bonds, so a formally empty shell has one too.", "What a shell has below the lowest energy that is counted, as in the 2s bands of N, O and F, is left out, so its count can be short.", "Energies are from the valence-band top, and states are counted down to −12 eV, or −17 for Ba 5p. A shell may have gaps between its marks, so its centre is a mean and needn't be a level. Weight in a distant band can pull a mark far out, and the centre too.", "The shares of the highest filled and the lowest empty state are means over any states that are degenerate with them. Those within 0.3 eV can differ, since a flatter band nearby can outweigh that state.", "The rest of the states lies in shells that aren't named, such as most elements' outer s, or in no orbital, as between the atoms. Most metals' empty p shells aren't projected on, so their neighbours' counts and shares take in part of that weight.", "The empty d shells of Ba and Sr are projected on for the shares, and not for the counts.", "The d shells of Ba, Sr and La are wide enough to take in part of the neighbours' states, so their weight in the filled states can be too high.", "The f shell of La is empty in the free atom, so its count is mixed in from other states, and its weight in the filled states depends much on the projection.", "r²SCAN puts the empty f levels of La too low, so their share of the lowest empty states can be too high.", "These states are calculated without spin–orbit coupling, which would split Ba 5p.", "The remaining notes are on the crystal's structure and ground state.", "The gap in r²SCAN is typically 20 to 30% too narrow, by our tests."], "values": {"filled_shells": {"Ba 5p": {"electrons_per_atom": 5.9, "centre_eV": -10.9, "lower_mark_eV": -11.2, "upper_mark_eV": -10.2}, "La 5d": {"electrons_per_atom": 1.2, "centre_eV": -1.71, "lower_mark_eV": -2.4, "upper_mark_eV": -0.8}, "La 4f": {"electrons_per_atom": 0.2, "centre_eV": -0.85, "lower_mark_eV": -1.9, "upper_mark_eV": -0.2}, "O 2p": {"electrons_per_atom": 4.9, "centre_eV": -1.17, "lower_mark_eV": -2.1, "upper_mark_eV": -0.3}}, "shares_within_0.3_eV_of_the_valence_band_top_percent": {"O 2p": 88, "La 4f": 3, "La 5d": 2, "Sr 4d": 1, "Ba 5d": 1, "the rest": 6}, "shares_within_0.3_eV_of_the_conduction_band_bottom_percent": {"La 5d": 40, "Ba 5d": 33, "O 2p": 8, "Sr 4d": 8, "La 4f": 7, "the rest": 3}, "shares_of_the_highest_filled_state_percent": {"O 2p": 90, "La 4f": 2, "La 5d": 1, "Ba 5d": 1, "the rest": 7}, "shares_of_the_lowest_empty_state_percent": {"La 5d": 40, "Ba 5d": 33, "Sr 4d": 11, "O 2p": 8, "La 4f": 5, "the rest": 3}}, "structure": {"cell": {"a": 3.682, "b": 12.529, "c": 10.516}, "sites": [["Ba", "2a", 0, 0.1042, 0], ["Sr", "2b", 0.5, 0.3924, 0.4954], ["La", "2a", 0, 0.146, 0.3376], ["La", "2a", 0, 0.368, 0.8121], ["La", "2b", 0.5, 0.1331, 0.674], ["La", "2b", 0.5, 0.366, 0.1543], ["O", "2a", 0, 0.0294, 0.7373], ["O", "2a", 0, 0.2623, 0.6017], ["O", "2a", 0, 0.3404, 0.3142], ["O", "2a", 0, 0.4395, 0.0216], ["O", "2b", 0.5, 0.0677, 0.4621], ["O", "2b", 0.5, 0.177, 0.1829], ["O", "2b", 0.5, 0.2376, 0.8757], ["O", "2b", 0.5, 0.4556, 0.7273]], "relaxed_in": "r²SCAN", "starting_structure": "a calculated one from the Materials Project"}, "ground_state": {"method": "r²SCAN", "program": "our DFT code", "energy_above_hull_meV_per_atom": 24, "magnetic_order": "none"}, "notes_on_the_results": {"notes": ["The highest energy at which Ba 5p holds most of the states is −10.41 eV, and the next band begins 7.75 eV above that."]}, "run_times": {"this_property": ["Our DFT code, r²SCAN single point with density of states, 2 runs (28 atoms, 63 k-points, 450-point k-mesh for the density of states): 2.5 to 3.0 min each on 16 vCPUs (AMD EPYC).", "Of these, the runs added for the analysis of the shells (methods run: r²SCAN) used 48 vCPU-minutes.", "Of these, the runs added for the analysis of the band edges (methods run: r²SCAN) used 40 vCPU-minutes.", "A calculation may also rest on runs that weren't added for it."]}}